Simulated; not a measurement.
{"material": "YInO₃/PbHfO₃ on NdScO₃(001)", "family": "junctions of perovskite oxides", "design": {"substrate": "NdScO3", "face": "001", "first": "YInO3", "second": "PbHfO3"}, "junction": "YInO₃/PbHfO₃ on NdScO₃(001)", "structure": "perovskite", "substrate": "NdScO₃", "face": "(001)", "method": {"program": "dft", "version": "0.2.0 for most permittivities and relaxations of superlattices", "settings": "PAW at 520 eV. Each layer is relaxed in r²SCAN as a strained bulk crystal. Its band edges are those of a dielectric-dependent hybrid, which is PBE0 with its share of exact exchange set once to the inverse of the layer's electronic permittivity in r²SCAN. r²SCAN adds the shifts from a finer k-mesh and from spin–orbit coupling. The potentials at the atoms of an r²SCAN superlattice line up the two layers, whose middles are held while the interfaces relax, and the barriers are the mean of its two interfaces'."}, "check_against_measurements": {"summary": "The barrier for holes was compared with five measured junctions (Schafranek et al., 2011; Treske et al., 2015; Baniecki et al., 2017; Kim et al., 2019; Hoffmann et al., 2026), which are too few for a verdict. Two of the five are photoemission values that their authors think 0.3 and 0.4 eV too small, and two more junctions were left out since laboratories disagree. Its mean error was 0.58 eV in a value, more than the measured values' mean size of 0.34 eV, and 0.43 eV in a change between two junctions, which beats predicting no change (0.73 eV) only through one of the five. Two barriers calculated as 1.1 eV were measured as 0.16 and 0.30 eV, and one calculated as −0.54 eV as 0.15 eV. HSE06, which hadn't been chosen beforehand, did better on the same five, with 0.37 eV in a value and 0.16 eV in a change. The barrier for electrons did worse than predicting no change, with a mean error of 1.2 eV on six junctions, whose values were derived from valence offsets and gaps, or from tunnelling fits that their authors call underestimates (Kim et al., 2017 and 2019; Cho et al., 2021). Alloys and the gaps are unchecked.", "properties": {"barrier for holes": {"bar": "missed, with too few cases, an error in a change of 0.43 eV, against a bar of 0.35 and 0.73 for predicting no change, and an error in a value of 0.58 eV, against a bar of 0.17", "least_change_taken_as_resolved": "0.75 eV"}}, "failed": {"barrier for electrons": "an error in a change of 0.83 eV, against a bar of 0.13 and 0.27 for predicting no change"}}, "warnings": "An alloy is one small ordered cell, the interfaces are undoped, and the atoms don't vibrate. Whether a layer could be grown, or would relax its strain, separate or take another structure, is untested. Each bulk layer keeps a centre of inversion, so a ferroelectric is calculated unpolarised. The superlattice's free planes can polarise. In five junctions with a titanate, barring their moves in the plane changed the r²SCAN line-up by up to 0.05 eV. Relaxed in the DFT code's r²SCAN, eleven alloys' lattice constants lay from 0.1% below to 0.8% above the interpolated ones, so an alloy's strains can be out by that much. Two B cations in equal amounts are in rock-salt order, whose gap may be far from a random alloy's. The layers share an AO plane at one interface and a BO₂ plane at the other, and the barriers are the mean of the two. Those planes leave no charge even where the cations' valences differ, so any electron gas is left out.", "definitions": "The barrier for electrons is the second layer's conduction edge less the first's, and that for holes is the first's valence edge less the second's. Of the four methods, the last is the result, and the only one that the check against measurements speaks of. The substrate only sets the lattice in the plane. Strain is positive under tension, against a lattice that in an alloy is interpolated linearly between calculated ones.", "barriers_from_the_first_layer_into_the_second_eV": {"r²SCAN": {"electrons": -0.626, "holes": 0.027}, "HSE06": {"electrons": -0.674, "holes": -0.226}, "dielectric-dependent hybrid": {"electrons": -0.827, "holes": -0.523}, "that hybrid with spin–orbit coupling": {"electrons": -1.175, "holes": -0.515}}, "calculated_alignment": "straddling (type I)", "layers": [{"material": "YInO₃", "is_an_ordered_model_of_an_alloy": false, "strains_along_the_cell_vectors_in_the_plane_percent": [0.12, 0.12], "principal_strains_in_the_plane_percent": [0.12, 0.12], "strain_along_the_growth_percent": 0.47, "mean_bonds_A": {"In–O": 2.168}, "mean_B_O_B_angles_degrees": {"in the plane": 138.6, "across the plane": 132.0}, "electronic_permittivity_r2scan": 4.23, "share_of_exact_exchange": 0.236, "orbitals_of_the_edges_r2scan": {"valence": {"O 2p": 0.944, "In 4d": 0.053}, "conduction": {"O 2s": 0.266, "O 2p": 0.135, "In 5s": 0.339, "Y 4s": 0.01, "Y 5s": 0.247}}, "gap_eV": {"r²SCAN": 3.352, "HSE06": 4.196, "dielectric-dependent hybrid": 4.79, "that hybrid with spin–orbit coupling": 4.789}, "structure_before_relaxing_A": {"symbols": ["O", "O", "O", "O", "O", "O", "O", "O", "O", "O", "O", "O", "In", "In", "In", "In", "Y", "Y", "Y", "Y"], "cell": [[5.683, 0.0, 0.0], [0.0, 5.683, 0.0], [0.0, 0.0, 8.021066]], "positions": [[1.278675, 1.562825, -0.200529], [4.120175, 1.278675, 0.200529], [1.562825, 4.404325, -0.200529], [4.404325, 4.120175, 0.200529], [0.284147, 0.0, 2.005267], [2.557353, 2.8415, 2.005267], [1.278675, 1.562825, 4.211062], [4.120175, 1.278675, 3.810005], [1.562825, 4.404325, 4.211062], [4.404325, 4.120175, 3.810005], [-0.284147, 0.0, 6.0158], [3.125647, 2.8415, 6.0158], [0.0, 0.0, 0.0], [2.8415, 2.8415, 0.0], [0.0, 0.0, 4.010533], [2.8415, 2.8415, 4.010533], [2.8415, 0.0, 2.005267], [0.0, 2.8415, 2.005267], [2.8415, 0.0, 6.0158], [0.0, 2.8415, 6.0158]]}, "structure_after_relaxing_A": {"symbols": ["O", "O", "O", "O", "O", "O", "O", "O", "O", "O", "O", "O", "In", "In", "In", "In", "Y", "Y", "Y", "Y"], "cell": [[5.683, 0.0, 0.0], [0.0, 5.683, 0.0], [0.0, 0.0, 8.065106]], "positions": [[1.07991, 1.76003, 7.476972], [3.92141, 1.08147, 0.588133], [1.76159, 4.60153, 7.476972], [4.60309, 3.92297, 0.588133], [0.806794, 0.393247, 2.016276], [2.034706, 3.234747, 2.016276], [1.07991, 1.76003, 4.620686], [3.92141, 1.08147, 3.44442], [1.76159, 4.60153, 4.620686], [4.60309, 3.92297, 3.44442], [4.876206, -0.393247, 6.048829], [3.648294, 2.448253, 6.048829], [0.0, -0.0, -0.0], [2.8415, 2.8415, -0.0], [0.0, -0.0, 4.032553], [2.8415, 2.8415, 4.032553], [2.940788, -0.329245, 2.016276], [-0.099288, 2.512255, 2.016276], [2.742212, 0.329245, 6.048829], [0.099288, 3.170745, 6.048829]]}}, {"material": "PbHfO₃", "is_an_ordered_model_of_an_alloy": false, "strains_along_the_cell_vectors_in_the_plane_percent": [-2.25, -2.25], "principal_strains_in_the_plane_percent": [-2.25, -2.25], "strain_along_the_growth_percent": 2.29, "mean_bonds_A": {"Hf–O": 2.075}, "mean_B_O_B_angles_degrees": {"in the plane": 155.3, "across the plane": 168.9}, "electronic_permittivity_r2scan": 5.83, "share_of_exact_exchange": 0.171, "orbitals_of_the_edges_r2scan": {"valence": {"O 2p": 0.758, "Pb 6s": 0.235}, "conduction": {"O 2s": 0.147, "O 2p": 0.052, "Hf 5s": 0.01, "Hf 5d": 0.044, "Pb 6p": 0.743}}, "gap_eV": {"r²SCAN": 2.753, "HSE06": 3.296, "dielectric-dependent hybrid": 3.44, "that hybrid with spin–orbit coupling": 3.099}, "structure_before_relaxing_A": {"symbols": ["O", "O", "O", "O", "O", "O", "O", "O", "O", "O", "O", "O", "Hf", "Hf", "Hf", "Hf", "Pb", "Pb", "Pb", "Pb"], "cell": [[5.683, 0.0, 0.0], [0.0, 5.683, 0.0], [0.0, 0.0, 8.335198]], "positions": [[1.278675, 1.562825, -0.208386], [4.120175, 1.278675, 0.208386], [1.562825, 4.404325, -0.208386], [4.404325, 4.120175, 0.208386], [0.284142, 0.0, 2.083799], [2.557358, 2.8415, 2.083799], [1.562825, 1.278675, 4.375985], [4.404325, 1.562825, 3.959213], [1.278675, 4.120175, 4.375985], [4.120175, 4.404325, 3.959213], [-0.284142, 0.0, 6.251398], [3.125642, 2.8415, 6.251398], [0.0, 0.0, 0.0], [2.8415, 2.8415, 0.0], [0.0, 0.0, 4.167599], [2.8415, 2.8415, 4.167599], [2.8415, 0.0, 2.083799], [0.0, 2.8415, 2.083799], [2.8415, 0.0, 6.251398], [0.0, 2.8415, 6.251398]]}, "structure_after_relaxing_A": {"symbols": ["O", "O", "O", "O", "O", "O", "O", "O", "O", "O", "O", "O", "Hf", "Hf", "Hf", "Hf", "Pb", "Pb", "Pb", "Pb"], "cell": [[5.683, 0.0, 0.0], [0.0, 5.683, 0.0], [0.0, -0.049629, 8.410313]], "positions": [[1.119635, 1.671623, 8.300074], [3.961135, 1.120249, 0.110239], [1.721865, 4.513123, 8.300074], [4.563365, 3.961749, 0.110239], [0.204695, -0.012407, 2.102578], [2.636805, 2.829093, 2.102578], [1.721865, 1.095434, 4.315395], [4.563365, 1.696437, 4.094918], [1.119635, 3.936934, 4.315395], [3.961135, 4.537937, 4.094918], [5.478305, -0.037221, 6.307735], [3.046195, 2.804279, 6.307735], [-0.0, 0.0, 0.0], [2.8415, 2.8415, 0.0], [0.0, -0.024814, 4.205156], [2.8415, 2.816686, 4.205156], [2.781448, -0.012407, 2.102578], [0.060052, 2.829093, 2.102578], [2.901552, -0.037221, 6.307735], [-0.060052, 2.804279, 6.307735]]}}], "superlattice": {"thicknesses_A": {"PbHfO₃": 23.1, "YInO₃": 26.2}, "atoms_held": [1, 3, 6, 8, 11, 14, 17, 20, 23, 26, 29, 31, 34, 36, 39, 42, 45, 48, 51, 53, 56, 59, 63, 66, 70, 73, 76, 79, 82, 85, 89, 92, 95, 98, 102, 105, 108, 111, 115, 118], "structure_before_relaxing_A": {"symbols": ["O", "O", "O", "O", "O", "O", "O", "O", "O", "O", "O", "O", "O", "O", "O", "O", "O", "O", "O", "O", "O", "O", "O", "O", "O", "O", "O", "O", "O", "O", "O", "O", "O", "Hf", "Hf", "Hf", "Hf", "Hf", "Hf", "Hf", "Hf", "Hf", "Hf", "Hf", "Pb", "Pb", "Pb", "Pb", "Pb", "Pb", "Pb", "Pb", "Pb", "Pb", "Pb", "O", "O", "O", "O", "O", "O", "O", "O", "O", "O", "O", "O", "O", "O", "O", "O", "O", "O", "O", "O", "O", "O", "O", "O", "O", "O", "O", "O", "O", "O", "O", "O", "O", "O", "O", "O", "O", "O", "O", "In", "In", "In", "In", "In", "In", "In", "In", "In", "In", "In", "In", "In", "Y", "Y", "Y", "Y", "Y", "Y", "Y", "Y", "Y", "Y", "Y", "Y", "Y"], "cell": [[5.683, 0.0, 0.0], [0.0, 5.683, 0.0], [0.0, -0.13648, 49.339955]], "positions": [[1.119635, 1.584772, 49.229716], [1.119635, 1.671623, 8.300074], [1.119635, 1.621994, 16.710387], [3.961135, 1.07062, 8.520552], [3.961135, 1.020991, 16.930865], [1.721865, 4.426272, 49.229716], [1.721865, 4.513123, 8.300074], [1.721865, 4.463494, 16.710387], [4.563365, 3.91212, 8.520552], [4.563365, 3.862491, 16.930865], [0.204695, 5.670593, 2.102578], [0.204695, 5.620964, 10.512891], [0.204695, 5.571335, 18.923204], [2.636805, 2.829093, 2.102578], [2.636805, 2.779464, 10.512891], [2.636805, 2.729835, 18.923204], [1.721865, 1.095434, 4.315395], [1.721865, 1.045805, 12.725708], [1.721865, 0.996176, 21.136021], [4.563365, 1.696437, 4.094918], [4.563365, 1.646808, 12.505231], [4.563365, 1.597179, 20.915544], [1.119635, 3.936934, 4.315395], [1.119635, 3.887305, 12.725708], [1.119635, 3.837676, 21.136021], [3.961135, 4.537937, 4.094918], [3.961135, 4.488308, 12.505231], [3.961135, 4.438679, 20.915544], [5.478305, 5.645779, 6.307735], [5.478305, 5.59615, 14.718048], [3.046195, 2.804279, 6.307735], [3.046195, 2.75465, 14.718048], [3.046195, 2.705021, 23.128361], [0.0, -0.0, 0.0], [0.0, 5.633371, 8.410313], [0.0, 5.583742, 16.820626], [2.8415, 2.791871, 8.410313], [2.8415, 2.742242, 16.820626], [0.0, 5.658186, 4.205156], [0.0, 5.608557, 12.615469], [0.0, 5.558928, 21.025782], [2.8415, 2.816686, 4.205156], [2.8415, 2.767057, 12.615469], [2.8415, 2.717428, 21.025782], [2.781448, 5.670593, 2.102578], [2.781448, 5.620964, 10.512891], [2.781448, 5.571335, 18.923204], [0.060052, 2.829093, 2.102578], [0.060052, 2.779464, 10.512891], [0.060052, 2.729835, 18.923204], [2.901552, 5.645779, 6.307735], [2.901552, 5.59615, 14.718048], [5.622948, 2.804279, 6.307735], [5.622948, 2.75465, 14.718048], [5.622948, 2.705021, 23.128361], [1.07991, 1.62355, 24.556504], [1.07991, 1.62355, 32.62161], [1.07991, 1.62355, 40.686716], [3.92141, 0.94499, 25.732771], [3.92141, 0.94499, 33.797877], [3.92141, 0.94499, 41.862983], [3.92141, 1.08147, 0.588133], [1.76159, 4.46505, 24.556504], [1.76159, 4.46505, 32.62161], [1.76159, 4.46505, 40.686716], [4.60309, 3.78649, 25.732771], [4.60309, 3.78649, 33.797877], [4.60309, 3.78649, 41.862983], [4.60309, 3.92297, 0.588133], [0.806794, 0.256767, 27.160914], [0.806794, 0.256767, 35.22602], [0.806794, 0.256767, 43.291126], [2.034706, 3.098267, 27.160914], [2.034706, 3.098267, 35.22602], [2.034706, 3.098267, 43.291126], [1.07991, 1.62355, 29.765324], [1.07991, 1.62355, 37.83043], [1.07991, 1.62355, 45.895536], [3.92141, 0.94499, 28.589058], [3.92141, 0.94499, 36.654164], [3.92141, 0.94499, 44.71927], [1.76159, 4.46505, 29.765324], [1.76159, 4.46505, 37.83043], [1.76159, 4.46505, 45.895536], [4.60309, 3.78649, 28.589058], [4.60309, 3.78649, 36.654164], [4.60309, 3.78649, 44.71927], [4.876206, 5.153273, 23.128361], [4.876206, 5.153273, 31.193467], [4.876206, 5.153273, 39.258573], [4.876206, 5.153273, 47.323679], [3.648294, 2.311773, 31.193467], [3.648294, 2.311773, 39.258573], [3.648294, 2.311773, 47.323679], [0.0, 5.54652, 25.144638], [0.0, 5.54652, 33.209744], [0.0, 5.54652, 41.27485], [2.8415, 2.70502, 25.144638], [2.8415, 2.70502, 33.209744], [2.8415, 2.70502, 41.27485], [2.8415, 2.8415, 0.0], [0.0, 5.54652, 29.177191], [0.0, 5.54652, 37.242297], [0.0, 5.54652, 45.307403], [2.8415, 2.70502, 29.177191], [2.8415, 2.70502, 37.242297], [2.8415, 2.70502, 45.307403], [2.940788, 5.217275, 27.160914], [2.940788, 5.217275, 35.22602], [2.940788, 5.217275, 43.291126], [5.583712, 2.375775, 27.160914], [5.583712, 2.375775, 35.22602], [5.583712, 2.375775, 43.291126], [2.742212, 0.192765, 23.128361], [2.742212, 0.192765, 31.193467], [2.742212, 0.192765, 39.258573], [2.742212, 0.192765, 47.323679], [0.099288, 3.034265, 31.193467], [0.099288, 3.034265, 39.258573], [0.099288, 3.034265, 47.323679]]}, "structure_after_relaxing_A": {"symbols": ["O", "O", "O", "O", "O", "O", "O", "O", "O", "O", "O", "O", "O", "O", "O", "O", "O", "O", "O", "O", "O", "O", "O", "O", "O", "O", "O", "O", "O", "O", "O", "O", "O", "Hf", "Hf", "Hf", "Hf", "Hf", "Hf", "Hf", "Hf", "Hf", "Hf", "Hf", "Pb", "Pb", "Pb", "Pb", "Pb", "Pb", "Pb", "Pb", "Pb", "Pb", "Pb", "O", "O", "O", "O", "O", "O", "O", "O", "O", "O", "O", "O", "O", "O", "O", "O", "O", "O", "O", "O", "O", "O", "O", "O", "O", "O", "O", "O", "O", "O", "O", "O", "O", "O", "O", "O", "O", "O", "O", "In", "In", "In", "In", "In", "In", "In", "In", "In", "In", "In", "In", "In", "Y", "Y", "Y", "Y", "Y", "Y", "Y", "Y", "Y", "Y", "Y", "Y", "Y"], "cell": [[5.683, 0.0, 0.0], [0.0, 5.683, 0.0], [0.0, -0.13648, 49.339955]], "positions": [[1.114033, 1.472853, 48.794352], [1.119635, 1.671623, 8.300074], [1.118566, 1.613281, 16.654554], [3.961135, 1.07062, 8.520552], [3.952429, 1.020304, 16.935593], [1.645303, 4.393381, 48.80617], [1.721865, 4.513123, 8.300074], [1.710488, 4.457108, 16.735933], [4.563365, 3.91212, 8.520552], [4.536056, 3.877764, 16.928302], [0.247157, 5.697472, 2.072135], [0.204695, 5.620964, 10.512891], [0.228072, 5.66997, 18.915545], [2.539582, 2.641854, 2.125136], [2.636805, 2.779464, 10.512891], [2.58196, 2.566162, 18.925147], [1.692849, 1.097227, 4.393842], [1.721865, 1.045805, 12.725708], [1.726498, 0.924019, 21.317815], [4.503087, 1.630055, 4.098491], [4.563365, 1.646808, 12.505231], [4.488256, 1.544447, 20.713485], [1.122705, 3.939018, 4.325712], [1.119635, 3.887305, 12.725708], [1.088371, 3.822765, 21.025925], [4.008532, 4.470413, 4.076034], [3.961135, 4.488308, 12.505231], [3.860638, 4.47796, 21.162183], [5.47503, 5.605893, 6.31181], [5.478305, 5.59615, 14.718048], [3.045244, 2.788336, 6.315671], [3.046195, 2.75465, 14.718048], [3.136158, 2.366709, 23.06207], [-0.08412, -0.000303, -0.019276], [0.0, 5.633371, 8.410313], [-0.002646, 5.57876, 16.818216], [2.8415, 2.791871, 8.410313], [2.830482, 2.749441, 16.813359], [-0.001019, 5.65695, 4.208485], [0.0, 5.608557, 12.615469], [-0.01627, 5.550942, 21.026559], [2.825158, 2.82324, 4.207905], [2.8415, 2.767057, 12.615469], [2.822071, 2.7285, 21.034331], [2.771065, 5.813985, 2.148985], [2.781448, 5.620964, 10.512891], [2.792326, 5.687686, 18.921822], [0.048103, 2.856137, 2.172056], [0.060052, 2.779464, 10.512891], [0.055561, 2.671564, 18.898723], [2.898039, 5.669024, 6.319518], [2.901552, 5.59615, 14.718048], [5.614529, 2.82983, 6.317471], [5.622948, 2.75465, 14.718048], [5.604631, 2.6757, 23.198394], [0.93621, 1.774502, 24.970984], [1.07991, 1.62355, 32.62161], [1.081179, 1.624997, 40.685571], [3.939192, 0.952054, 25.551464], [3.92141, 0.94499, 33.797877], [3.932772, 0.953378, 41.854671], [3.817313, 0.917227, 0.169304], [1.967707, 4.631126, 24.586265], [1.76159, 4.46505, 32.62161], [1.759175, 4.461189, 40.679641], [4.59215, 3.834959, 25.636898], [4.60309, 3.78649, 33.797877], [4.593123, 3.799169, 41.867838], [4.77635, 3.800153, 0.199095], [0.856983, 0.236737, 27.195211], [0.806794, 0.256767, 35.22602], [0.837898, 0.265289, 43.286058], [2.058061, 3.162276, 27.189383], [2.034706, 3.098267, 35.22602], [2.026505, 3.106896, 43.293543], [1.144887, 1.608105, 29.787855], [1.07991, 1.62355, 37.83043], [1.113402, 1.589346, 45.949292], [4.00714, 1.030842, 28.463333], [3.92141, 0.94499, 36.654164], [3.969943, 0.965941, 44.68732], [1.74414, 4.440214, 29.828027], [1.76159, 4.46505, 37.83043], [1.761906, 4.442274, 45.951288], [4.595439, 3.857203, 28.494233], [4.60309, 3.78649, 36.654164], [4.603365, 3.803186, 44.710983], [5.258942, 5.785545, 23.055762], [4.870232, 5.159372, 31.179574], [4.876206, 5.153273, 39.258573], [4.95202, 5.203334, 47.329557], [3.67988, 2.313954, 31.181939], [3.648294, 2.311773, 39.258573], [3.620891, 2.342545, 47.275351], [0.134438, 5.501585, 25.179362], [0.0, 5.54652, 33.209744], [0.010199, 5.547255, 41.273848], [2.783742, 2.722569, 25.194223], [2.8415, 2.70502, 33.209744], [2.83727, 2.706682, 41.274721], [2.896715, 2.877268, -0.022206], [0.022157, 5.560978, 29.172957], [0.0, 5.54652, 37.242297], [0.039062, 5.538525, 45.292022], [2.883466, 2.738555, 29.170648], [2.8415, 2.70502, 37.242297], [2.832925, 2.70061, 45.293238], [3.018006, 5.253832, 27.081682], [2.940788, 5.217275, 35.22602], [2.97584, 5.218624, 43.288728], [5.616768, 2.369656, 27.091084], [5.583712, 2.375775, 35.22602], [5.567651, 2.373487, 43.286562], [3.028634, 0.102544, 23.081953], [2.730745, 0.203619, 31.205482], [2.742212, 0.192765, 39.258573], [2.747007, 0.205743, 47.380519], [0.140517, 3.046092, 31.184625], [0.099288, 3.034265, 39.258573], [0.093195, 3.014123, 47.361547]]}}, "run_times": ["r²SCAN relaxation of a strained layer in the DFT code, 4 runs (20 atoms): 51 to 82 s each on 16 vCPUs (AMD EPYC, Intel Xeon).", "r²SCAN bands and permittivity of a strained layer in the DFT code, 2 runs (20 atoms): 90 to 147 s each on 16 vCPUs (AMD EPYC).", "r²SCAN, HSE06, dielectric-dependent hybrid and spin–orbit levels of a strained layer in the DFT code, 2 runs (20 atoms): 117 to 185 s each on 16 vCPUs (AMD EPYC).", "r²SCAN relaxation of the superlattice (120 atoms): 761 s on 16 vCPUs (Intel Xeon)."]}